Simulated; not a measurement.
{"series": "Monolayers with Mg on the site of a cation", "what_changes": "the host", "about": "These values are gathered from the members' own records, and the series may have further members that aren't given here. A pair of members is compared in the methods that have both. The methods disagree on it if two put it in opposite orders, each by more than any stated margin, and it's otherwise too close to tell if one is within that margin. Signs are counted likewise. A percentage is null where the mean size is within the margin. Agreement between methods doesn't show that they're right.", "quantities": [{"quantity": "the neutral defect's formation energy, with every element from its own phase, in eV", "methods_and_checks": ["Plane-wave DFT, of single defects or pairs in free-standing monolayers, in cells of 72 to 252 sites at Γ, with no spin–orbit coupling. Each charge's lowest shape and spin was searched for, and charged cells are corrected to a lone defect. HSE06, r²SCAN+rVV10 and rev-vdW-DF2 are relaxed on their own lattices. The screened hybrid, whose exact exchange follows the sheet's screening, is a single point on HSE06's structure. X_Y is X on a site of Y, v a vacancy, ad an adatom and i an interstitial. The levels missed their lab check, by about 15% of the gap against 12 that were measured on substrates, and ordered those no better than chance. HSE06's type of doping was right in 24 of 26 cases. No formation energy was checked against a measurement."], "members": [{"member": "Mg_Mo in MoS₂", "note": "At the charge 0, r²SCAN+rVV10 has another shape or spin than HSE06, and rev-vdW-DF2 starts from that.", "HSE06": 4.17, "r²SCAN+rVV10": 3.59, "rev-vdW-DF2": 3.64}, {"member": "Mg_W in WS₂", "HSE06": 3.74, "r²SCAN+rVV10": 3.17, "rev-vdW-DF2": 3.24}, {"member": "Mg_W in WSe₂", "note": "At the charge 0, r²SCAN+rVV10 has another shape or spin than HSE06, and rev-vdW-DF2 starts from that.", "HSE06": 2.83, "r²SCAN+rVV10": 2.35, "rev-vdW-DF2": 2.44}, {"member": "Mg_Mo in MoSe₂", "HSE06": 3.33, "r²SCAN+rVV10": 2.87, "rev-vdW-DF2": 2.95}, {"member": "Mg_Mo in MoTe₂", "HSE06": 2.31, "r²SCAN+rVV10": 2.03, "rev-vdW-DF2": 2.21}, {"member": "Mg_B in h-BN", "note": "The defect bends or strains the whole cell, so its energies depend on the cell's size, and a substrate would change them.", "HSE06": 6.17, "r²SCAN+rVV10": 5.71, "rev-vdW-DF2": 5.45}, {"member": "Mg_In in InSe", "HSE06": 0.0, "r²SCAN+rVV10": 0.0, "rev-vdW-DF2": -0.15}, {"member": "Mg_Hf in HfS₂", "HSE06": 4.18, "r²SCAN+rVV10": 4.17, "rev-vdW-DF2": 3.74}, {"member": "Mg_Pt in PtSe₂", "note": "Its reservoir is a metal that HSE06 suits poorly. The defect overlaps its images, so this value depends on the cell's size. In r²SCAN+rVV10 it moves by +0.17 eV from Γ to the zone's boundary.", "HSE06": 0.74, "r²SCAN+rVV10": 0.03, "rev-vdW-DF2": -0.04}, {"member": "Mg_Pt in PtS₂", "note": "Its reservoir is a metal that HSE06 suits poorly."}, {"member": "Mg_Sn in SnS₂", "HSE06": -0.18, "r²SCAN+rVV10": 0.01, "rev-vdW-DF2": -0.22}, {"member": "Mg_Sn in SnSe₂", "HSE06": -0.45, "r²SCAN+rVV10": -0.26, "rev-vdW-DF2": -0.44}, {"member": "Mg_Ga in GaSe", "HSE06": 0.27, "rev-vdW-DF2": 0.14}, {"member": "Mg_Ga in GaS", "HSE06": 0.22, "r²SCAN+rVV10": 0.16}, {"member": "Mg_Ga in GaTe", "HSE06": 0.32, "r²SCAN+rVV10": 0.25, "rev-vdW-DF2": 0.17}, {"member": "Mg_Si in MoSi₂N₄", "note": "The defect overlaps its images, so this value depends on the cell's size. In r²SCAN+rVV10 it moves by +0.15 eV from Γ to the zone's boundary. At the charge 0, r²SCAN+rVV10 has another shape or spin than HSE06, and rev-vdW-DF2 starts from that.", "HSE06": 3.33, "r²SCAN+rVV10": 2.68, "rev-vdW-DF2": 2.39}, {"member": "Mg_Sn in SnO", "HSE06": -2.31, "r²SCAN+rVV10": -2.21, "rev-vdW-DF2": -2.08}, {"member": "Mg_Sn in SnS", "HSE06": -1.6, "r²SCAN+rVV10": -1.69, "rev-vdW-DF2": -1.52}, {"member": "Mg_Sn in SnSe", "HSE06": -1.45, "r²SCAN+rVV10": -1.52, "rev-vdW-DF2": -1.33}, {"member": "Mg_Ge in GeS", "HSE06": -1.8, "r²SCAN+rVV10": -1.92, "rev-vdW-DF2": -1.77}, {"member": "Mg_Ge in GeSe", "HSE06": -1.77, "r²SCAN+rVV10": -1.86, "rev-vdW-DF2": -1.67}]}, {"quantity": "the (+1/0) level, in eV above the middle of each method's own gap"}, {"quantity": "the (0/-1) level, in eV above the middle of each method's own gap"}]}